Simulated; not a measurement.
{"formula": "B4C", "space_group": "Cm", "property": "the electronic and static permittivities, Born charges and optical vibrations at Γ", "method": {"name": "the dielectric response, starting from the crystal as relaxed in r²SCAN0", "program": "our DFT code", "run_in": "r²SCAN0", "as_run": ["Our DFT code calculated the response to a field and the vibrations at Γ by perturbation theory in r²SCAN0, for the relaxed crystal. The force constants come from a coarser k-mesh than usual, and are corrected by the change that r²SCAN shows between the two."], "by_quantity": ["birefringence: r²SCAN0, of the electrons alone, at long wavelengths; in size", "refractive index: r²SCAN0, of the electrons alone, at long wavelengths"], "in_general": "Perturbation theory gives the electronic permittivity and, except in most magnets, the Born charges. Where it can't take the ground state's functional, another stands in. Harmonic vibrations give the ions' part. Against measurements, r²SCAN's electronic permittivity was typically 5% off (HSE06's 2%), at worst 31% high or 66% low, and the top frequency 3%. Across 120 crystals, r²SCAN's static permittivity was typically 4% off below 20, and 21% above. Our DFT code gives the electrons' response and force constants. A repeat uses VASP. Our own scripts take slopes where runs give only forces or Berry phases, impose symmetry and sum rules, find the modes, and apply Gonze and Lee's formulas.", "caveats": ["Real boron carbide has mostly B₁₁C icosahedra and C–B–C chains, and is rhombohedral because the C takes different places in different icosahedra. In this ordered monoclinic model it always takes the same."]}, "notes": ["Our DFT code calculated the response to a field and the vibrations at Γ by perturbation theory in r²SCAN0, for the relaxed crystal. The force constants come from a coarser k-mesh than usual, and are corrected by the change that r²SCAN shows between the two."], "structure": {"cell": {"a": 8.718, "b": 5.575, "c": 5.025, "beta": 118.8}, "sites": [["B", "2a", 0, 0, 0], ["B", "2a", 0.1853, 0, 0.6574], ["B", "2a", 0.3835, 0, 0.6315], ["B", "2a", 0.6939, 0, 0.8083], ["B", "4b", 0.0249, 0.1624, 0.3242], ["B", "4b", 0.1327, 0.2566, 0.1185], ["B", "4b", 0.2509, 0.2543, 0.5143], ["B", "4b", 0.3564, 0.1608, 0.304], ["C", "2a", 0.1964, 0, 0.9952], ["C", "2a", 0.5729, 0, 0.9236], ["C", "2a", 0.8177, 0, 0.7008]], "relaxed_in": "r²SCAN0", "starting_structure": "a calculated one from the Materials Project"}, "values": {"electronic_permittivity": 6.33, "static_permittivity": 7.3, "refractive_index": 2.516, "birefringence": 0.03, "lowest_optical_vibration_at_Γ_in_cm⁻¹": 401, "highest_vibration_at_Γ_without_the_longitudinal_shift_in_cm⁻¹": 1646, "highest_vibration_at_Γ_with_the_longitudinal_shift_in_cm⁻¹": 1678}, "notes_on_the_results": {"notes": ["Electronic permittivity ε∞, with the ions held: 6.37 along b, and from 6.23 to 6.38 in the plane of a and c, with a mean of 6.33. Well below the gap and above the vibrations, the mean gives a refractive index of 2.516, and the birefringence is 0.030.", "Born charges in e, as means over directions, with their range over an element's sites: B −0.20 to +2.40, C −1.88 to −0.72.", "Static permittivity, with the ions free and the cell held: 7.71 along b, and from 6.77 to 7.54 in the plane of a and c, with a mean of 7.34. Of the 1.01 that the ions add to the mean, 0.25 comes from the vibration at 435 cm⁻¹ (kinetic energy 98% B), 0.24 from that at 401 cm⁻¹ (92% B) and 0.09 from that at 1144 cm⁻¹ (69% B and 31% C). The polar vibrations' mean frequency, weighted by what each adds and taken over inverse squares, is 544 cm⁻¹.", "Optical vibrations at Γ, without the longitudinal shift, run from 401 to 1646 cm⁻¹, and number 42. The lowest one's kinetic energy is 92% B, and the highest one's 64% B and 36% C. With the field that a long polar wave brings, the highest frequency in any direction is 1678 cm⁻¹."]}, "run_times": {"this_calculation": ["Our DFT code, r²SCAN0 DFPT Γ-point phonons with their ground state (15 atoms, 36 k-points): 12 min on 16 vCPUs (AMD EPYC).", "Our DFT code, r²SCAN DFPT Γ-point phonons with their ground state, 2 runs (15 atoms): 40 s (36 k-points) and 3.9 min (80 k-points) on 16 vCPUs.", "Our DFT code, r²SCAN0 single point (15 atoms, 24 k-points): 21 s on 16 vCPUs (AMD EPYC).", "Our DFT code, r²SCAN0 DFPT permittivity and Born charges with their ground state, 2 runs (15 atoms): 45 s (24 k-points) and 3.8 min (105 k-points) on 16 vCPUs (Intel Xeon).", "Together these used 5.8 vCPU-hours."]}}